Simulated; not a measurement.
{"material": "amorphous SiO₂/largely crystalline HfO₂ with an oxide layer of 50% Al and 50% Ho, at 10.9×10¹⁴ cations/cm²", "family": "thinner and thicker dipole layers between amorphous silica and largely crystalline hafnia", "design": {"dopant": "Al", "codopant": "Ho", "share": 50, "cations": 12}, "added_cations_1e14_per_cm2": {"Al": 5.44, "Ho": 5.44}, "method": "Learned potentials made this structure. NEP89 quenched the two films, and PET-MAD relaxed them, and then, with every mass set to 25 u, melted the middle of the stack at 5000 K, held it at 3200 K for 4.5 ps, cooled it to 1400 K in 9 ps and then to 100 K, and relaxed it. r²SCAN in our DFT code at 500 eV (PAW, Γ point, dipole correction) then relaxed it for up to 12 steps, towards 0.12 eV/Å. Atoms tagged 0 stayed where the potentials put them, and those tagged 2 moved as one body. The undoped stacks' and crystalline oxides' values were calculated beforehand in our DFT code, with the same PAW files. A threshold shift is the vacuum step of a blank, which is the same stack with a layer of HfO₂, less this stack's. The learned potential is poor for open 4f shells, so it melted Y in place of Ho, and only the DFT relaxation tells the two apart. There Ho is trivalent, with its 4f electrons held in the core, so their levels are left out of the gap. The blank's layer has as many cations as this one. What HSE06 adds to the blank is taken from a blank with eight. No cell was tested for whether bonds still join the silica to the hafnia.", "check_against_measurements": "At this dose the method failed its check. With La, Al and Y, mean shifts from the blank were 0.37 V off, where predicting no shift gives 0.29, though the three came out in the measured order. From the stack with no layer, which wasn't the check's zero, they were 0.20 V off. The measured values were interpolated or scaled from other doses, and the other elements and quantities are unchecked at this one. Measured with Al alone, in other stacks: +40 mV for each 10¹⁴/cm² (Suarez-Segovia et al., IEEE Electron Device Letters), and +0.12 V for 0.56 nm of its oxide (Zheng et al., IEEE Transactions on Electron Devices, 2022). No measured shift was compared for Ho.", "limits": "There is no silicon channel, gate metal or fixed charge, and the layer was put at the interface by hand. The potentials have no explicit long-range electrostatics. PET-MAD's energies favour large dipoles more than r²SCAN's do, so it probably exaggerates differences between layers. The slab's free faces can set its gap. The melt's height is fixed by an assumed volume for each oxide, which the added thickness mostly repeats.", "note": "This is one small glass. Its step scatters from glass to glass by 0.6 to 1.2 V, depending on the layer, so only the mean of many is a prediction. A state's shares are as our DFT code divides it among the atoms, and another division would give other shares.", "caution": "Some of these results are doubtful; see the notes after them.", "zero_of_the_shifts": "The blank only adds HfO₂ to HfO₂, which should shift nothing, yet its vacuum step lies 0.41 ± 0.05 V from that of the stack with no layer, for an unknown cause. So the zero of these shifts is unsure by about that much, and those from the blank were mostly more negative than the measured ones. This layer's mean shift is negative from the blank and positive from the stack with no layer, so the calculation doesn't show which way it moves a threshold.", "threshold_shift_of_all_cells_V": {"mean": -0.282, "standard_error": 0.087, "cells": 128, "mean_from_the_stack_with_no_layer": 0.128}, "r2SCAN": {"vacuum_step_hafnia_less_silica_eV": -0.899, "slab_gap_eV": 4.312, "highest_filled_state_shares": {"O": 0.95, "Si": 0.01, "Hf": 0.02, "Al": 0.0, "Ho": 0.01}, "lowest_empty_state_shares": {"O": 0.4, "Si": 0.0, "Hf": 0.6, "Al": 0.0, "Ho": 0.0}, "threshold_shift_V": -0.131, "largest_force_left_eV_per_angstrom": 0.091, "dopants": {"Al": {"effective_coordination_number": 4.32, "oxygen_bond_angstrom": 1.803, "share_of_its_oxygens_on_Si": 0.33, "share_of_its_oxygens_on_Hf": 0.43}, "Ho": {"effective_coordination_number": 5.07, "oxygen_bond_angstrom": 2.25, "share_of_its_oxygens_on_Si": 0.48, "share_of_its_oxygens_on_Hf": 0.36}}, "Si_O_Si_bridges": 40, "oxygens_on_one_Si": 16, "O_O_bonds": 0}, "structure_from_the_learned_potentials": {"cell_angstrom": [10.5, 10.5, 30.0], "elements": "O Si O Si O O Si Si O Si O Si O O O O Si O O O O Si Si O O O Si O O O O O Si O O O O Si O O O O Si O O Si Si Si O O O Si O O Si O O O O O O Si Si O O O O O Si Si Si Si O Hf O O Hf O O O Hf Hf O O O Hf O Hf O Hf O O Hf O O O O Hf O O O O O Hf Hf O O Hf Hf O O Hf Hf O Hf O O Hf O O O O O O O O Hf O Hf O Hf O O O O O O Hf O O O Hf Hf Hf Al O O Ho O O Ho O Al O Al Al O O Ho O O Ho O O Ho O O Al Al O O Ho O O", "tags": "001110000111110001010111100110010101011101101011111100110110000000000011112222222112121111212222121111112121222222222121111222211122121211112111111111111111111111111111111111", "positions_angstrom": [[10.264, 2.8, 5.38], [2.263, 7.018, 6.925], [3.976, 0.917, 9.931], [1.343, 8.197, 15.576], [4.17, 7.729, 10.494], [3.798, 2.827, 8.169], [10.419, 5.594, 7.42], [8.931, 3.667, 5.889], [3.517, 6.931, 5.922], [5.406, 6.864, 11.116], [6.092, 10.16, 10.895], [4.408, 2.484, 9.603], [7.794, 1.912, 12.226], [4.215, 9.984, 12.953], [2.628, 7.058, 8.505], [5.298, 7.05, 7.745], [6.586, 6.3, 8.338], [8.559, 8.295, 14.874], [7.691, 7.498, 8.403], [9.166, 6.694, 10.689], [1.378, 5.684, 6.741], [0.411, 0.784, 12.416], [5.65, 9.616, 12.384], [9.131, 2.365, 9.822], [0.769, 0.178, 10.958], [4.754, 1.205, 6.228], [3.985, 2.627, 6.565], [6.01, 2.062, 9.513], [3.824, 2.583, 17.565], [5.816, 10.239, 8.199], [1.142, 0.468, 6.01], [0.504, 7.453, 14.419], [9.658, 3.0, 8.45], [1.704, 1.107, 13.352], [2.437, 2.69, 6.017], [3.053, 3.992, 12.957], [10.167, 6.987, 8.197], [9.391, 5.59, 11.928], [4.06, 3.651, 10.596], [6.841, 10.007, 13.404], [7.506, 3.908, 5.103], [1.515, 8.241, 10.481], [5.552, 0.474, 9.634], [3.308, 9.922, 7.32], [8.576, 4.294, 11.441], [5.055, 7.336, 6.158], [0.64, 9.486, 9.898], [9.095, 7.518, 9.277], [6.249, 6.089, 9.934], [9.746, 10.417, 13.107], [9.547, 8.999, 9.82], [3.563, 4.755, 11.668], [1.452, 8.335, 6.416], [1.031, 9.946, 8.417], [2.686, 7.183, 10.1], [10.352, 2.34, 12.161], [5.306, 8.948, 5.934], [4.846, 5.693, 12.07], [8.654, 6.439, 13.122], [5.923, 6.235, 5.293], [10.247, 4.506, 8.602], [1.723, 9.815, 6.995], [6.281, 4.722, 5.864], [6.855, 5.044, 7.353], [4.933, 3.802, 5.936], [8.547, 2.899, 7.272], [9.44, 5.187, 6.199], [0.447, 2.175, 7.865], [0.943, 2.064, 6.296], [4.836, 10.209, 6.893], [3.202, 1.14, 16.947], [8.865, 2.703, 11.402], [2.38, 4.132, 15.536], [0.684, 8.642, 18.957], [0.648, 6.302, 24.834], [0.643, 8.744, 24.896], [9.397, 2.356, 24.473], [2.394, 6.351, 22.875], [4.143, 6.301, 24.832], [2.395, 1.104, 22.891], [2.394, 7.597, 24.464], [4.37, 3.838, 19.213], [7.964, 4.462, 17.627], [9.394, 9.076, 23.082], [7.762, 7.575, 20.571], [5.897, 2.356, 24.473], [4.128, 10.416, 21.162], [5.847, 1.262, 20.741], [2.542, 7.622, 18.975], [2.495, 6.504, 20.722], [5.891, 6.355, 22.875], [6.16, 7.99, 12.066], [0.647, 4.938, 23.357], [2.395, 3.822, 23.076], [7.646, 8.744, 24.897], [0.645, 3.5, 24.892], [9.525, 4.68, 19.62], [9.394, 7.6, 24.466], [9.964, 6.879, 18.656], [4.128, 7.716, 21.002], [5.9, 10.336, 19.316], [6.424, 5.182, 15.523], [6.047, 5.165, 19.276], [9.492, 6.407, 20.746], [4.145, 10.19, 23.373], [0.532, 0.11, 21.367], [9.398, 6.352, 22.878], [2.312, 5.253, 17.102], [7.646, 10.192, 23.376], [5.896, 3.826, 23.078], [7.646, 1.058, 24.85], [2.395, 2.353, 24.474], [0.645, 10.19, 23.374], [9.399, 3.822, 23.074], [7.648, 4.938, 23.355], [0.648, 1.056, 24.85], [4.143, 8.742, 24.894], [9.314, 1.023, 20.681], [4.146, 1.056, 24.849], [7.799, 8.333, 17.464], [5.669, 7.801, 18.994], [0.25, 8.763, 16.775], [0.877, 2.419, 20.188], [5.896, 9.08, 23.086], [7.648, 3.501, 24.888], [5.896, 1.108, 22.891], [5.894, 7.598, 24.464], [6.018, 2.63, 19.219], [7.481, 9.095, 19.3], [8.961, 2.114, 18.982], [4.145, 4.938, 23.357], [2.394, 9.076, 23.083], [7.642, 5.161, 21.254], [9.396, 1.102, 22.892], [0.785, 5.16, 21.215], [7.643, 6.303, 24.828], [2.097, 10.07, 19.48], [2.262, 1.082, 20.801], [4.329, 5.098, 17.335], [7.657, 10.345, 21.157], [4.144, 3.499, 24.89], [7.691, 3.702, 19.676], [4.046, 9.211, 19.351], [5.84, 6.561, 20.762], [8.963, 9.125, 16.37], [2.42, 4.833, 19.268], [9.348, 3.052, 15.237], [8.455, 8.691, 12.736], [4.213, 5.155, 21.109], [6.714, 2.675, 15.435], [6.354, 6.3, 17.323], [0.276, 5.137, 12.562], [9.574, 5.353, 17.74], [0.639, 7.697, 20.786], [3.032, 0.127, 14.125], [9.438, 6.772, 14.686], [0.516, 4.267, 17.738], [2.529, 5.758, 10.86], [1.12, 3.589, 13.778], [9.233, 5.666, 15.981], [1.593, 1.24, 17.036], [4.692, 3.549, 15.569], [3.84, 10.321, 17.642], [2.273, 9.348, 15.003], [7.96, 1.297, 14.326], [2.146, 7.026, 16.366], [3.705, 1.276, 15.343], [7.86, 4.087, 15.782], [0.767, 4.084, 19.679], [7.66, 2.344, 21.158], [8.879, 0.345, 16.173], [10.103, 1.931, 17.081], [9.468, 9.845, 19.259], [3.898, 2.369, 20.543]]}, "structure_after_r2SCAN": {"cell_angstrom": [10.5, 10.5, 30.0], "elements": "O Si O Si O O Si Si O Si O Si O O O O Si O O O O Si Si O O O Si O O O O O Si O O O O Si O O O O Si O O Si Si Si O O O Si O O Si O O O O O O Si Si O O O O O Si Si Si Si O Hf O O Hf O O O Hf Hf O O O Hf O Hf O Hf O O Hf O O O O Hf O O O O O Hf Hf O O Hf Hf O O Hf Hf O Hf O O Hf O O O O O O O O Hf O Hf O Hf O O O O O O Hf O O O Hf Hf Hf Al O O Ho O O Ho O Al O Al Al O O Ho O O Ho O O Ho O O Al Al O O Ho O O", "tags": "001110000111110001010111100110010101011101101011111100110110000000000011112222222112121111212222121111112121222222222121111222211122121211112111111111111111111111111111111111", "positions_angstrom": [[10.264, 2.8, 5.38], [2.263, 7.018, 6.925], [4.011, 0.932, 9.943], [1.269, 8.128, 15.29], [4.148, 7.706, 10.483], [3.798, 2.827, 8.169], [10.419, 5.594, 7.42], [8.931, 3.667, 5.889], [3.517, 6.931, 5.922], [5.379, 6.83, 11.094], [6.141, 10.128, 10.84], [4.437, 2.491, 9.591], [7.669, 1.87, 12.132], [4.171, 9.954, 12.783], [2.628, 7.058, 8.505], [5.298, 7.05, 7.745], [6.586, 6.3, 8.338], [8.496, 8.21, 14.702], [7.691, 7.498, 8.403], [9.142, 6.657, 10.625], [1.378, 5.684, 6.741], [0.321, 0.772, 12.334], [5.632, 9.579, 12.304], [9.1, 2.311, 9.776], [0.758, 0.199, 10.892], [4.754, 1.205, 6.228], [3.985, 2.627, 6.565], [6.036, 2.071, 9.48], [3.814, 2.461, 17.295], [5.816, 10.239, 8.199], [1.142, 0.468, 6.01], [0.395, 7.445, 14.12], [9.658, 3.0, 8.45], [1.618, 1.12, 13.248], [2.437, 2.69, 6.017], [3.013, 3.942, 12.898], [10.167, 6.987, 8.197], [9.299, 5.524, 11.833], [4.101, 3.67, 10.57], [6.8, 9.937, 13.348], [7.506, 3.908, 5.103], [1.494, 8.231, 10.481], [5.579, 0.486, 9.623], [3.308, 9.922, 7.32], [8.47, 4.25, 11.325], [5.055, 7.336, 6.158], [0.626, 9.473, 9.884], [9.089, 7.519, 9.256], [6.233, 6.063, 9.922], [9.669, 10.367, 12.981], [9.535, 8.989, 9.822], [3.536, 4.74, 11.639], [1.452, 8.335, 6.416], [1.031, 9.946, 8.417], [2.662, 7.172, 10.098], [10.23, 2.31, 12.104], [5.306, 8.948, 5.934], [4.802, 5.686, 12.066], [8.52, 6.366, 12.988], [5.923, 6.235, 5.293], [10.247, 4.506, 8.602], [1.723, 9.815, 6.995], [6.281, 4.722, 5.864], [6.855, 5.044, 7.353], [4.933, 3.802, 5.936], [8.547, 2.899, 7.272], [9.44, 5.187, 6.199], [0.447, 2.175, 7.865], [0.943, 2.064, 6.296], [4.836, 10.209, 6.893], [3.175, 1.037, 16.694], [8.758, 2.658, 11.335], [2.299, 4.046, 15.384], [0.618, 8.449, 18.703], [0.588, 6.064, 24.528], [0.583, 8.506, 24.59], [9.337, 2.118, 24.167], [2.334, 6.113, 22.57], [4.083, 6.063, 24.527], [2.335, 0.866, 22.586], [2.334, 7.359, 24.159], [4.326, 3.658, 18.933], [7.904, 4.322, 17.354], [9.334, 8.838, 22.777], [7.694, 7.352, 20.291], [5.837, 2.118, 24.167], [4.065, 10.201, 20.855], [5.78, 1.062, 20.446], [2.451, 7.366, 18.639], [2.427, 6.294, 20.433], [5.831, 6.117, 22.569], [6.149, 7.959, 12.005], [0.587, 4.7, 23.052], [2.335, 3.584, 22.77], [7.586, 8.506, 24.592], [0.585, 3.262, 24.586], [9.467, 4.48, 19.335], [9.334, 7.362, 24.16], [9.89, 6.699, 18.388], [4.048, 7.502, 20.693], [5.84, 10.146, 19.024], [6.36, 5.063, 15.26], [6.001, 4.983, 18.978], [9.428, 6.191, 20.46], [4.085, 9.952, 23.068], [0.477, -0.122, 21.054], [9.338, 6.114, 22.573], [2.267, 5.22, 16.898], [7.586, 9.954, 23.07], [5.836, 3.588, 22.772], [7.586, 0.82, 24.545], [2.335, 2.116, 24.168], [0.585, 9.952, 23.068], [9.339, 3.584, 22.768], [7.588, 4.7, 23.049], [0.588, 0.819, 24.544], [4.083, 8.504, 24.588], [9.266, 0.815, 20.38], [4.086, 0.818, 24.543], [7.737, 8.17, 17.216], [5.604, 7.616, 18.718], [0.196, 8.629, 16.53], [0.815, 2.205, 19.884], [5.836, 8.842, 22.78], [7.588, 3.263, 24.582], [5.836, 0.87, 22.586], [5.834, 7.36, 24.159], [5.961, 2.44, 18.95], [7.41, 8.896, 19.051], [8.913, 1.932, 18.697], [4.085, 4.7, 23.051], [2.334, 8.839, 22.777], [7.578, 4.937, 20.959], [9.336, 0.865, 22.587], [0.721, 4.932, 20.918], [7.583, 6.066, 24.523], [2.054, 9.838, 19.186], [2.202, 0.868, 20.5], [4.274, 5.0, 17.072], [7.598, 10.13, 20.861], [4.084, 3.261, 24.584], [7.635, 3.493, 19.394], [3.998, 9.029, 19.035], [5.771, 6.354, 20.476], [8.911, 9.027, 16.19], [2.369, 4.627, 19.006], [9.275, 2.92, 15.037], [8.404, 8.628, 12.625], [4.166, 4.939, 20.819], [6.612, 2.566, 15.224], [6.313, 6.147, 17.068], [0.175, 5.066, 12.482], [9.52, 5.184, 17.47], [0.584, 7.476, 20.513], [2.965, 0.094, 13.919], [9.377, 6.691, 14.496], [0.474, 4.122, 17.474], [2.498, 5.738, 10.836], [1.05, 3.526, 13.669], [9.216, 5.528, 15.73], [1.569, 1.139, 16.798], [4.61, 3.487, 15.303], [3.806, 10.198, 17.363], [2.19, 9.3, 14.749], [7.889, 1.201, 14.208], [2.091, 6.928, 16.0], [3.676, 1.215, 15.105], [7.777, 3.956, 15.532], [0.712, 3.879, 19.384], [7.608, 2.126, 20.868], [8.84, 0.243, 16.0], [10.076, 1.821, 16.84], [9.399, 9.653, 18.972], [3.837, 2.153, 20.235]]}, "notes_on_the_results": {"known_limit": "Where our DFT code holds a lanthanide's 4f shell in the core, it uses pslibrary's PAW files with an added f projector. That projector was set by agreement with VASP, so a repeat in VASP isn't wholly independent. "}, "run_times": ["melt and quench of 2 cells with the learned potential PET-MAD, 64 runs (174 atoms): 2,247 to 5,195 s each on 4 vCPUs (AMD EPYC, Intel Xeon).", "r²SCAN relaxation in our DFT code, 128 runs (174 atoms): 154 to 872 s each on 16 vCPUs (AMD EPYC, Intel Xeon).", "HSE06 single point in our DFT code, 4 runs (174 atoms): 819 to 1,365 s each on 16 vCPUs (AMD EPYC, Intel Xeon)."]}